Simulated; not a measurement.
{"material": "amorphous Hf₂Si₂O₅N₂", "defect": "B in place of Si", "method": "These results are calculated by density functional theory, in the hybrid HSE06 unless a key names another functional. The film is modelled by 6 periodic cells, with no surface, which were chosen from 12 for a low energy, a wide gap and few dangling bonds. First the learned potential PET-MAD-S 1.6 quenched them from the melt at about 70 K/ps, with springs to keep hot anions from pairing. r²SCAN then aged each by keeping whichever of over 100 local disturbances lowered it, and r²SCAN+rVV10 relaxed it to zero stress. Plain r²SCAN then relaxed its atoms once more. Each site is a random Si atom of a cell. The film only relaxes about the defect, and isn't melted or annealed with it, so an impurity that was there during growth may be bonded otherwise. Our plane-wave PAW DFT code relaxed each charge at fixed volume and spin, first in r²SCAN (500 eV) from distorted starts and from the neighbouring charges' structures, and then in HSE06 (450 eV) from the best of those, at Γ. Spin–orbit coupling and zero-point motion are left out. Charged cells have Kumagai and Oba's correction, and vertical levels that of Gake et al., both in our own code, with the film's dielectric constants from perturbation theory in r²SCAN, at Γ in one to three of its cells.", "known_error": "In our tests, mostly on vacancies, H and main-group guests in oxides and nitrides, a site's thermodynamic level in HSE06 moved by 0.05 eV in VASP at the same structures (root mean square), by 0.2 in a cell four times as large, and by 0.2 with 60% more starts, which moved a mean of six sites by 0.1. Most hardly moved, and a few by 1 eV or more. Those starts moved HSE06's vertical levels by 0.4 eV, and formation energies in both HSE06 and r²SCAN by 0.2, apart from two sites in Si₃N₄. Where we compared them, HSE06's gaps of such cells lay from about 1.5 eV under measured ones (SiO₂ and AlN) to about 1 over (Nb₂O₅), so whether a level near an edge is in a real film's gap isn't settled.", "check_against_measurements": "We found no measured level of an identified defect in an amorphous nitride. In HSE06, eleven vertical levels in amorphous oxides were 0.9 eV from measured absorption, photoemission and detrapping energies (root mean square), which misses our bar of 0.6, though an absorption also has the attraction that these leave out. The error in a change was 1.2 eV, against 2.1 for predicting none. HSE06's thermodynamic levels in two silicate glasses failed against redox potentials in melts: under 80% of pairs were in order, and changes were worse than predicting none. A melt compensates each charge and these cells don't, and the errors follow the defect's charge, by about 1 eV for each unit.", "definitions": "A level is the Fermi level at which two relaxed charges are equal in energy, whatever barrier lies between them. A vertical level keeps the atoms of its first charge, and has no attraction between electron and hole. Each method's edges are its own highest filled and lowest empty levels of the same cell with nothing added. They can be tail states, and they and the film's own traps can lie on the miscoordinated atoms that a fast quench leaves. U is the level at which a charge gains an electron less that at which it loses one. It is given only at sites where every carrier is on or beside the defect, and the spin on the B changes in both steps with no bond between anions made or broken, so its mean needn't be the difference of the mean levels. A carrier counts as spread if under about half of it lies in a sphere of 15 atoms' volume. So small a cell can't hold a shallow, hydrogen-like state. A state with no unpaired electron is spin-restricted. Each method has its own state of each charge, which is the lowest that it found, except that one with a spread carrier has to be 0.7 eV lower to count, and one with a carrier trapped elsewhere 0.5 eV. Charges that weren't tried can be lower, as the film itself can trap further carriers. A bond is any contact within 0.45 Å of the covalent radii's sum that no third atom bridges at over 80°. Formation energies have the Fermi level at the method's own valence edge, and exchange atoms with α-rhombohedral B and Si. They leave out what the glass itself gained, where undoing the defect shows a gain. If the B held all the change, its formal valence would be the charge plus 4. An atom's spin or share is that in its Voronoi cell.", "charges_tried": ["0", "−1"], "site": "5 of 6", "place_angstrom": [4.78, 10.32, 1.49], "bonds_of_the_Si_that_was_there_in_r2scan": "O at 1.59, O at 1.64, O at 1.66, N at 1.70 Å", "the_host_cells_atoms_by_number_of_bonds_in_r2scan": {"Hf": {"4": 2, "5": 2, "6": 10, "7": 6}, "N": {"3": 11, "4": 8, "5": 1}, "O": {"2": 23, "3": 24, "4": 3}, "Si": {"4": 20}}, "structure_before_relaxing_made_from_the_r2scan_host": {"lattice_angstrom": [[10.618, -0.481, -0.106], [-0.513, 11.614, -0.284], [-0.089, -0.256, 11.61]], "positions_angstrom": {"Hf1": [6.09, 10.87, 4.7], "Hf2": [5.88, 0.7, 11.68], "Hf3": [9.76, 3.67, 6.21], "Hf4": [1.76, 4.45, 9.17], "Hf5": [2.47, 8.96, 8.69], "Hf6": [9.91, 1.91, 2.24], "Hf7": [1.46, 0.13, 4.27], "Hf8": [2.86, 9.08, 4.97], "Hf9": [1.27, 7.53, 0.09], "Hf10": [4.61, 1.4, 3.72], "Hf11": [6.99, 8.47, 8.68], "Hf12": [1.08, 6.0, 3.4], "Hf13": [9.9, 6.25, 8.95], "Hf14": [1.81, 0.58, 9.73], "Hf15": [5.32, -0.4, 8.41], "Hf16": [8.43, -0.03, 9.3], "Hf17": [5.89, 6.72, 4.88], "Hf18": [1.42, 6.44, 6.51], "Hf19": [10.07, 9.62, 10.82], "Hf20": [10.38, 9.17, 7.0], "N21": [6.14, 7.63, 6.65], "N22": [10.36, 0.13, 10.39], "N23": [6.43, 0.44, 9.86], "N24": [4.68, 5.22, 5.79], "N25": [2.71, 1.22, 2.49], "N26": [1.7, 9.86, 3.48], "N27": [3.56, 3.17, 3.98], "N28": [1.33, 4.07, 2.5], "N29": [8.08, 9.82, 10.1], "N30": [0.23, 5.09, 7.69], "N31": [3.77, 3.9, 9.77], "N32": [4.62, 10.05, 6.0], "N33": [8.84, 2.13, 9.4], "N34": [4.44, 7.88, 3.98], "N35": [3.41, 7.6, 6.94], "N36": [6.13, 10.68, 0.53], "N37": [3.26, 1.52, 11.28], "N38": [-0.24, 3.24, 0.46], "N39": [10.15, 5.33, 4.83], "N40": [0.63, 1.97, 3.83], "O41": [10.26, 7.29, 3.1], "O42": [2.8, 5.41, 7.72], "O43": [8.35, 2.83, 2.98], "O44": [2.47, 7.1, 2.05], "O45": [5.02, 6.34, 1.87], "O46": [7.47, 2.22, 0.49], "O47": [5.77, 5.27, 11.04], "O48": [8.82, 7.84, 8.15], "O49": [6.4, 3.51, 9.19], "O50": [4.63, 1.17, 7.47], "O51": [4.69, 9.06, 8.51], "O52": [9.15, 0.14, 1.98], "O53": [9.87, 9.94, 2.9], "O54": [4.3, 8.8, 1.39], "O55": [5.83, 2.0, 2.27], "O56": [2.04, 4.97, 5.07], "O57": [7.78, 6.66, 4.2], "O58": [4.47, 3.91, 0.88], "O59": [8.12, 3.71, 7.21], "O60": [2.02, 1.0, 7.81], "O61": [5.23, 5.86, 8.55], "O62": [1.74, 7.43, 4.76], "O63": [2.45, 8.1, 10.43], "O64": [8.56, 4.93, 9.47], "O65": [5.99, 1.1, 5.02], "O66": [6.79, 4.5, 1.77], "O67": [2.13, 4.4, -0.09], "O68": [7.2, 9.95, 3.24], "O69": [10.13, 1.73, 6.39], "O70": [0.36, 5.96, 1.21], "O71": [8.37, 9.26, 0.91], "O72": [1.72, 9.71, 6.63], "O73": [3.01, 10.9, 9.09], "O74": [3.08, 0.7, 5.34], "O75": [7.27, -1.31, 8.09], "O76": [9.26, 10.97, 7.5], "O77": [0.87, 5.91, 10.16], "O78": [10.39, 10.8, 5.43], "O79": [0.55, 10.12, 9.12], "O80": [3.05, 3.07, 6.58], "O81": [-0.44, 8.03, 10.62], "O82": [4.67, 10.92, 3.02], "O83": [0.99, 2.65, 9.65], "O84": [9.69, 7.99, 5.55], "O85": [0.76, 7.8, 7.92], "O86": [1.76, -0.21, 0.22], "O87": [0.51, 9.14, 1.12], "O88": [6.41, 8.04, 10.59], "O89": [8.33, -0.1, 5.69], "O90": [3.76, 11.34, 0.65], "Si91": [7.13, 2.93, 1.91], "Si92": [9.35, 6.81, 4.5], "Si93": [3.2, 1.47, 6.83], "Si94": [5.55, 5.13, 0.95], "Si95": [10.17, 1.83, 10.39], "Si96": [4.04, 7.54, 2.38], "Si97": [8.38, 10.25, 2.23], "Si98": [0.35, 9.21, 2.73], "Si99": [4.81, 8.63, 6.88], "Si100": [9.75, 0.18, 6.35], "Si101": [8.0, 3.52, 8.86], "Si102": [7.07, 9.29, 11.37], "Si103": [0.84, 4.42, 0.93], "Si104": [4.27, 6.06, 7.24], "Si105": [3.4, 3.22, 11.27], "Si106": [2.08, 2.71, 3.21], "Si107": [3.43, 4.12, 5.36], "Si108": [5.3, 4.61, 9.61], "Si109": [2.92, 0.67, 0.92], "B110": [4.78, 10.32, 1.49]}}, "gap_in_hse06_ev": 4.62, "gap_in_r2scan_ev": 3.65, "levels": [{"charges": "0/−1", "above_valence_edge_in_hse06_ev": 0.72, "below_conduction_edge_in_hse06_ev": 3.9, "above_valence_edge_in_r2scan_ev": 0.1, "notes_on_hse06": ["Here the spin changes on the atoms beside the B, and hardly on the B itself."]}], "vertical_levels": [{"from_charge": "0", "to_charge": "−1", "above_valence_edge_in_hse06_ev": 2.19, "below_conduction_edge_in_hse06_ev": 2.43}], "states_in_hse06": [{"charge": "0", "unpaired_electrons": 1, "carriers": "on or beside the defect", "lowest_of_the_charges_tried_at_fermi_levels": "below 0.72 eV", "formation_energy_in_r2scan_ev": 2.89, "bonds_of_the_added_B": "O at 1.40, O at 1.46, O at 1.52, N at 1.64 Å", "atoms_with_most_spin": [{"atom": "N36", "spin": 0.82, "from_the_added_atom_angstrom": 1.6, "bonds": "B at 1.64, Si at 1.78, Hf at 2.24 Å"}], "other_minima": [{"uncorrected_energy_over_this_in_hse06_ev": -0.05, "unpaired_electrons": 1, "carriers": "some trapped elsewhere in the film"}], "unpaired_electrons_tried_in_either_method": [1], "starts": {"HSE06": 3, "r²SCAN": 11}, "largest_force_ev_per_angstrom": 0.026, "relaxed_positions_of_atoms_that_moved_over_0.15_angstrom": {"O45": [5.04, 6.56, 1.72], "O52": [8.98, 0.13, 2.04], "O54": [4.27, 9.09, 1.45], "O58": [4.45, 4.06, 0.89], "O82": [4.78, 10.99, 2.88], "Si96": [4.06, 7.74, 2.31]}}, {"charge": "−1", "unpaired_electrons": 0, "lowest_of_the_charges_tried_at_fermi_levels": "above 0.72 eV", "formation_energy_in_r2scan_ev": 3.0, "correction_included_in_hse06_ev": 0.18, "bonds_of_the_added_B": "O at 1.34, N at 1.41, O at 1.43 Å", "other_minima": [{"uncorrected_energy_over_this_in_hse06_ev": 0.06, "unpaired_electrons": 0}], "unpaired_electrons_tried_in_either_method": [0], "starts": {"HSE06": 2, "r²SCAN": 9}, "largest_force_ev_per_angstrom": 0.032, "relaxed_positions_of_atoms_that_moved_over_0.15_angstrom": {"Hf1": [5.95, 11.03, 4.79], "Hf6": [9.68, 1.79, 2.1], "Hf7": [1.31, 0.17, 4.26], "Hf8": [3.0, 9.32, 4.8], "Hf10": [4.48, 1.27, 3.73], "N26": [1.51, 9.93, 3.48], "N27": [3.45, 3.08, 4.04], "N28": [1.44, 4.18, 2.5], "N32": [4.64, 10.07, 6.15], "N36": [5.89, 10.5, 0.32], "N40": [0.47, 1.98, 3.63], "O43": [8.22, 2.73, 3.03], "O45": [5.05, 6.47, 1.72], "O52": [8.99, -0.02, 1.81], "O53": [9.65, 9.89, 2.92], "O54": [4.21, 8.96, 1.32], "O55": [5.67, 1.91, 2.2], "O65": [6.01, 1.3, 4.9], "O66": [6.68, 4.45, 1.85], "O68": [7.02, 10.16, 3.33], "O71": [8.0, 9.04, 1.1], "O74": [2.89, 0.75, 5.38], "O78": [10.24, 10.81, 5.42], "O82": [4.15, 10.85, 3.69], "O87": [0.36, 9.17, 1.11], "O88": [6.44, 7.89, 10.52], "O89": [8.19, 0.05, 5.92], "O90": [3.78, 11.29, 0.81], "Si91": [6.99, 2.86, 1.99], "Si96": [4.07, 7.66, 2.27], "Si97": [8.17, 10.19, 2.26], "Si98": [0.2, 9.24, 2.73], "Si102": [6.99, 9.14, 11.38], "B110": [4.64, 10.15, 0.87]}}]}